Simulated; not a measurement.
{"formula": "VMnRu", "space_group": "I4mm", "property": "Mössbauer parameters", "of": {"nucleus": "99Ru"}, "method": {"name": "r²SCAN", "program": "dft", "known_error": "In our tests its isomer shifts missed 11 measured ones by 0.06 mm/s on average, of a range of 1.9."}, "notes": ["The parameters are for atoms at rest. Velocities are for the γ ray of 89.4 keV. The coupling is eQVzz, for the excited level's tabulated quadrupole moment Q of +231 mb (Stone, IAEA, INDC(NDS)-0833, 2021).", "The hyperfine field rests on the calculated magnetic order, leaves out its orbital and dipolar parts, which can be as large, and isn't given as a value. In our tests on two oxides, with parallel spins, it was 0.9 and 2.9 times the measured one.", "The isomer shift is against Ru metal, from the density at the nucleus by a straight line that is fitted to the measured shifts of 11 sites. Four of those are complex ions, which we calculated in salts of our own choice. We haven't compared this nucleus's calculated couplings with measured ones.", "The gradients are those of the magnetic state, whose order, uneven filling of the orbitals or slight distortion can give a site a gradient or an asymmetry that the structure's symmetry forbids.", "The remaining notes are on the crystal's structure and ground state.", "r²SCAN can give a metal moments that are too large, or that the real one lacks, and can choose the wrong order.", "r²SCAN's large moments on Mn made several metals' volumes over 5% too large in our tests."], "values": {"sites": {"Ru": {"isomer_shift_mm_per_s": 0.0, "quadrupole_coupling_mm_per_s": -0.15, "Vzz_1e21_V_per_m2": -1.96, "asymmetry": 0, "Vzz_axis": "along c", "contact_hyperfine_field_T": null}}}, "structure": {"cell": {"a": 3.018, "c": 9.012}, "sites": [["V", "2a", 0, 0, 0], ["Mn", "2a", 0, 0, 0.3299], ["Ru", "2a", 0, 0, 0.6488]], "relaxed_in": "r²SCAN", "starting_structure": "a calculated one from the Alexandria database"}, "ground_state": {"method": "r²SCAN", "program": "dft", "energy_above_hull_meV_per_atom": 23, "magnetic_order": "antiferromagnetic"}, "notes_on_the_results": {"notes": ["At Ru the calculation gives a contact hyperfine field of size 24.3 T.", "By Löwdin's projections, Ru's d orbitals hold 7.44 electrons, and dxy + dx²−y² − (dxz + dyz)/2 − dz² is −0.04, with z along the axis of Vzz. These counts move charge from anions to cations, so they compare only between sites with like neighbours, and to about 0.03 electron. A positive imbalance makes Vzz more positive, but uneven p orbitals, which aren't counted, often outweigh it."]}, "run_times": {"this_property": ["r²SCAN single point with electric field gradients, 2 runs (6 atoms, spin-polarised): 25 s (2,250 k-points) and 68 s (4,704 k-points) on 16 vCPUs (Intel Xeon).", "r²SCAN single point (6 atoms, 1,024 k-points, spin-polarised): 1.7 min on 4 vCPUs (Intel Xeon).", "Together these used 31 vCPU-minutes."]}}